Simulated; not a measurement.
{"formula": "Sr4AlRuO8", "space_group": "Cmmm", "property": "phonon spectrum", "method": {"name": "harmonic phonons by finite displacements in r²SCAN", "program": "The DFT code for the forces and phonopy 4.13 for the interpolation, with our own scripts for the force constants and sums", "known_error": "In our tests of r²SCAN on magnetic insulators, mostly with a U, the highest optical frequency at Γ, without any longitudinal shift, was typically 1% from the measured one and at worst 35% (17 crystals), and the entropy, which lacks the spins' part, up to 22% too low (4)."}, "notes": ["The force constants are from frozen waves at 8 distinct wavevectors, on a superlattice that is at least 10 Å across.", "Its magnetic state has less symmetry than its space group, as has any distortion that comes with it, which can split modes, and where it makes two kinds of one named point, the softer is listed.", "The LO–TO splitting is from Born charges and ε∞ found by perturbation theory with PBEsol+U, on the crystal as relaxed in PBEsol+U, with a U of 3.5 eV on Ru, so the longitudinal modes and the highest frequency are less sure than the rest.", "The sums over the modes are given whether or not the crystal survives to each temperature, and leave out anharmonicity, thermal expansion and the spins' part.", "An instability between the calculated wavevectors could be missed, as could a weak one to a uniform strain.", "The Debye temperature is that of a Debye spectrum with the same mean frequency, and can lie far from the usual one, which rests on the sound waves.", "The dispersion's lines are in the reciprocal axes of the conventional cell, and run from Γ up to the wave that doubles the primitive cell. A point with * is interpolated, which is least sure for the lowest branches, and can make a real mode imaginary. At ζ = 0 the longitudinal modes have their shift for that direction. The moments make some equivalent directions unlike. Each line is only one of those, and its indices don't say which.", "Wavevectors q are in the reciprocal axes of the conventional cell. After ≡ comes the shortest equivalent one.", "The remaining notes are on the crystal's structure and ground state.", "r²SCAN can choose the wrong magnetic order, or give one to a crystal that really has none."], "caution": "The crystal's structure or ground state is in some doubt; see the notes after the results.", "structure": {"cell": {"a": 5.434, "b": 12.527, "c": 5.431}, "sites": [["Sr", "4i", 0, 0.3528, 0], ["Sr", "4j", 0, 0.1435, 0.5], ["Al", "2a", 0, 0, 0], ["Ru", "2c", 0.5, 0, 0.5], ["O", "4i", 0, 0.1541, 0], ["O", "4j", 0, 0.3408, 0.5], ["O", "8o", 0.2486, 0, 0.249]], "relaxed_in": "r²SCAN", "starting_structure": "a calculated one, made by putting other elements into a structure from the Materials Project or the Crystallography Open Database and relaxing it with the learned potential PET-OMat"}, "values": {"has_imaginary_modes": false, "highest_frequency_cm-1": 795, "optical_frequencies_at_gamma_cm-1": [114, 122, 124, 134, 136, 145, 146, 155, 163, 169, 171, 171, 208, 208, 218, 252, 267, 286, 286, 288, 305, 306, 337, 353, 358, 404, 411, 430, 431, 436, 442, 472, 493, 498, 569, 607, 660, 661, 795], "frequencies_at_zone_boundary_cm-1": {"q = (1, 0, 0) ≡ (0, 1, 0)": [74, 74, 102, 103, 125, 125, 136, 144, 145, 152, 155, 163, 164, 167, 173, 181, 202, 218, 254, 270, 271, 281, 298, 307, 315, 336, 354, 358, 404, 411, 436, 439, 439, 464, 475, 488, 606, 610, 616, 660, 661, 795], "q = (0, 0, 1/2)": [92, 96, 99, 107, 115, 124, 125, 133, 144, 145, 166, 182, 191, 199, 205, 224, 230, 234, 242, 252, 279, 279, 303, 322, 344, 368, 378, 383, 396, 416, 417, 422, 429, 489, 493, 496, 525, 550, 560, 679, 771, 781], "q = (1/2, 1/2, 0)": [95, 103, 106, 107, 120, 125, 128, 142, 142, 157, 169, 175, 190, 191, 202, 208, 217, 233, 235, 266, 281, 286, 288, 326, 343, 372, 377, 381, 393, 402, 422, 434, 441, 457, 472, 530, 542, 554, 558, 680, 770, 780], "q = (1, 0, 1/2) ≡ (0, 1, 1/2)": [100, 102, 115, 120, 120, 128, 129, 137, 146, 167, 172, 176, 186, 194, 197, 201, 201, 218, 233, 271, 276, 278, 294, 330, 341, 373, 373, 385, 391, 396, 418, 443, 453, 454, 456, 515, 560, 563, 568, 679, 770, 776], "q = (1/2, 1/2, 1/2)": [103, 104, 118, 118, 120, 125, 129, 140, 150, 155, 176, 180, 180, 182, 202, 206, 220, 262, 290, 292, 292, 296, 325, 328, 335, 349, 351, 353, 387, 412, 417, 438, 456, 458, 464, 504, 527, 535, 666, 668, 729, 761]}, "dispersion_cm-1": {"(ζ, 0, 0)": {"ζ = 0": [0, 0, 0, 114, 122, 124, 134, 136, 145, 146, 155, 163, 171, 171, 195, 208, 209, 218, 267, 267, 286, 286, 294, 305, 306, 337, 358, 404, 411, 422, 430, 431, 442, 472, 493, 498, 508, 569, 607, 661, 723, 795], "ζ = 1/2*": [95, 96, 106, 119, 119, 122, 124, 139, 141, 161, 168, 175, 190, 192, 200, 206, 230, 231, 233, 260, 279, 289, 290, 323, 344, 372, 376, 381, 393, 409, 422, 426, 442, 450, 493, 517, 542, 555, 558, 680, 770, 780], "ζ = 1": [74, 74, 102, 103, 125, 125, 136, 144, 145, 152, 155, 163, 164, 167, 173, 181, 202, 218, 254, 270, 271, 281, 298, 307, 315, 336, 354, 358, 404, 411, 436, 439, 439, 464, 475, 488, 606, 610, 616, 660, 661, 795]}, "(0, ζ, 0)": {"ζ = 0": [0, 0, 0, 114, 122, 124, 134, 136, 145, 147, 155, 163, 169, 171, 171, 208, 218, 233, 252, 267, 286, 286, 288, 305, 318, 337, 353, 358, 404, 411, 430, 436, 442, 469, 472, 496, 569, 607, 639, 660, 661, 795], "ζ = 1/2*": [46, 46, 87, 112, 114, 129, 130, 134, 137, 151, 155, 166, 167, 168, 191, 191, 197, 222, 266, 267, 279, 279, 299, 300, 316, 336, 353, 358, 407, 407, 438, 440, 444, 451, 472, 497, 585, 606, 632, 660, 661, 795], "ζ = 1": [74, 74, 102, 103, 125, 125, 136, 144, 145, 152, 155, 163, 164, 167, 173, 181, 202, 218, 254, 270, 271, 281, 298, 307, 315, 336, 354, 358, 404, 411, 436, 439, 439, 464, 475, 488, 606, 610, 616, 660, 661, 795]}, "(0, 0, ζ)": {"ζ = 0": [0, 0, 0, 114, 122, 124, 134, 136, 146, 149, 155, 163, 169, 171, 194, 208, 209, 218, 252, 286, 286, 288, 288, 305, 306, 337, 353, 404, 411, 425, 430, 431, 436, 472, 493, 498, 511, 569, 607, 660, 723, 795], "ζ = 1/4*": [55, 56, 94, 115, 116, 126, 127, 137, 139, 141, 175, 178, 180, 181, 196, 209, 218, 227, 250, 261, 281, 288, 300, 315, 319, 358, 360, 405, 406, 413, 424, 427, 430, 479, 493, 497, 520, 558, 583, 671, 744, 793], "ζ = 1/2": [92, 96, 99, 107, 115, 124, 125, 133, 144, 145, 166, 182, 191, 199, 205, 224, 230, 234, 242, 252, 279, 279, 303, 322, 344, 368, 378, 383, 396, 416, 417, 422, 429, 489, 493, 496, 525, 550, 560, 679, 771, 781]}}, "density_of_states": {"bin_width_cm-1": 40, "percent_of_modes": [0, 1, 9, 12, 13, 7, 6, 9, 4, 6, 9, 6, 4, 3, 2, 1, 3, 0, 2, 3]}, "mean_frequency_cm-1": 318, "mean_frequency_by_element_cm-1": {"Sr": 145, "Al": 387, "Ru": 281, "O": 400}, "debye_temperature_of_the_mean_frequency_K": 610, "widest_gap_cm-1": 0, "zero_point_energy_meV_per_atom": 59.2, "vibrational_free_energy_meV_per_atom": {"50 K": 59, "100 K": 57, "200 K": 47, "298 K": 29, "600 K": -64, "1000 K": -244}, "vibrational_entropy_J_per_K_mol_atoms": {"50 K": 1.1, "100 K": 5.2, "200 K": 14.0, "298 K": 21.3, "600 K": 36.8, "1000 K": 49.0}, "isochoric_heat_capacity_J_per_K_mol_atoms": {"50 K": 3.1, "100 K": 9.0, "200 K": 16.5, "298 K": 20.1, "600 K": 23.5, "1000 K": 24.4}, "isochoric_specific_heat_at_298_K_J_per_g_K": 0.463, "mean_on_site_force_constant_N_per_m": {"Sr": 124, "Al": 256, "Ru": 621, "O": 179}, "rms_displacement_along_one_axis_at_298_K_Å": {"Sr": 0.074, "Al": 0.062, "Ru": 0.052, "O": 0.081}, "rms_displacement_along_one_axis_at_0_K_Å": {"Sr": 0.038, "Al": 0.043, "Ru": 0.029, "O": 0.057}, "rms_displacement_by_axis_at_298_K_Å": {"Sr": {"a": 0.078, "b": 0.066, "c": 0.078}, "Al": {"a": 0.06, "b": 0.066, "c": 0.06}, "Ru": {"a": 0.05, "b": 0.055, "c": 0.05}, "O": {"a": 0.082, "b": 0.078, "c": 0.082}}}, "ground_state": {"method": "r²SCAN", "program": "dft", "energy_above_hull_meV_per_atom": 0, "magnetic_order": "antiferromagnetic"}, "notes_on_the_results": {"notes": ["The optical frequencies at Γ are without the shift of the longitudinal modes, which takes none above the highest.", "The zone's boundary is listed only where a wave doubles the cell. The softest mode there has 55% of its kinetic energy on Sr, 21% on Ru and 20% on O, and moves the atoms mostly along a.", "The spectrum has no gap wider than 6 cm⁻¹.", "The forces are those of its calculated antiferromagnetic order at 0 K.", "The remaining notes are on the crystal's structure and ground state.", "Without a U, the gap in r²SCAN of a compound with moments on an open d shell can be several times too narrow.", "The ground state leaves out spin–orbit coupling, which is strong on Ru, and can change or remove the moments, and with them the order and any gap."]}, "run_times": {"this_property": ["r²SCAN single point, 119 runs (spin-polarised): from 21 s (28 atoms, 96 k-points) to 67 s (56 atoms, 48 k-points) on 16 vCPUs (AMD EPYC), summing to 89 min.", "PBEsol+U single point (28 atoms, 36 k-points, spin-polarised): 23 s on 4 vCPUs (AMD EPYC).", "PBEsol+U single point (28 atoms, 120 k-points, spin-polarised): 17 s on 16 vCPUs (AMD EPYC).", "PBEsol+U relaxation (28 atoms, 36 k-points, spin-polarised, 6 steps): 16 s on 16 vCPUs (AMD EPYC).", "PBEsol+U single point with band energies, 2 runs (28 atoms, 120 k-points, spin-polarised): 20 s (bands at 17 k-points) and 27 s (bands at 48 k-points) on 16 vCPUs (AMD EPYC).", "PBEsol+U DFPT permittivity and Born charges with their ground state (28 atoms, 60 k-points, further k-points of its own for the field's response, spin-polarised): 70 s on 16 vCPUs (AMD EPYC).", "phonopy, phonon spectrum and thermal properties from given force constants (14 atoms): 11 s on 4 vCPUs (Intel Xeon).", "phonopy, phonon density of states from given force constants (14 atoms): 4 s on 4 vCPUs (Intel Xeon).", "phonopy, phonon dispersion from given force constants (14 atoms): 1 s on 4 vCPUs (Intel Xeon).", "Together these used 24 vCPU-hours."]}}